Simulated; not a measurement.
{"formula": "Sr4AgF10", "space_group": "R-3m", "property": "surface energy and band edges", "of": {"face": "(0 1 -1 5)", "termination": "5 F, with Sr4Ag at 0.84 Å beneath it as cut"}, "method": {"name": "r²SCAN on a slab, with HSE06 for the band edges that are marked so", "program": "dft", "known_error": "Magnets with a gap are untested, and on ten faces of other crystals ionisation energies were on average 0.8 eV too low in r²SCAN and 0.4 eV off in HSE06, and up to 1.7 and 1.1 too low."}, "notes": ["The slab was started in the crystal's magnetic order, and no other was tried at the face.", "The moments are sizes, for each element's outermost atoms, however deep those lie. Each is within a sphere whose radius is about 0.4 of its atom's shortest bond, so a change in that bond at the face changes the value by that alone.", "The cut breaks 11.4 Sr–F (2.51 to 2.52 Å) and 2.9 Ag–F (2.45 Å) bonds per nm², for the two new faces together.", "The slab's atoms weren't shaken in DFT, so any distortion that orders the orbitals at the face may have been missed. In our tests with a U on six faces whose ions have a choice of orbitals, shaking lowered two surface energies, by 12 and 23%.", "The slab is bare and stoichiometric. A learned potential (PET-OMat) chose its cut and starting positions, from which r²SCAN relaxed it, with its middle held. A reconstruction may have been missed.", "The remaining notes are on the crystal's structure and ground state.", "r²SCAN can choose the wrong magnetic order, or give one to a crystal that really has none."], "caution": "Some of these results are doubtful; see the notes after them.", "values": {"surface_energy_J_per_m2": null, "ionisation_energy_eV": 6.23, "electron_affinity_eV": 6.08, "ionisation_energy_hse06_eV": 7.49, "electron_affinity_hse06_eV": 5.55, "gap_at_face_eV": 0.15, "tensile_surface_stress_averaged_over_directions_N_per_m": 1.4, "outer_atoms_move_out_from_slab_middle_A": {"F": {"least": -0.09, "greatest": 0.08}}, "moment_within_spheres_of_topmost_atoms_μB": {"Ag": 0.57}, "their_moment_within_spheres_in_the_crystal_μB": {"Ag": 0.61}}, "structure": {"cell": {"a": 4.109, "c": 47.955}, "sites": [["Ag", "3a", 0, 0, 0], ["Sr", "6c", 0, 0, 0.2014], ["Sr", "6c", 0, 0, 0.3954], ["F", "6c", 0, 0, 0.0443], ["F", "6c", 0, 0, 0.1492], ["F", "6c", 0, 0, 0.2538], ["F", "6c", 0, 0, 0.3462], ["F", "6c", 0, 0, 0.4481]], "relaxed_in": "r²SCAN", "starting_structure": "a calculated one from the Alexandria database", "slab": {"atoms": 90, "thickness_A": 20.0, "surface_cell": {"a": 4.11, "b": 17.17, "gamma": 83.1}}}, "ground_state": {"method": "r²SCAN", "program": "dft", "energy_above_hull_meV_per_atom": 47, "magnetic_order": "ferromagnetic", "kind_of_order_is_decided_in_this_method": false}, "notes_on_the_results": {"notes": ["Relaxed in a learned potential, the crystal would itself distort in this face's cell. That may have lowered the surface energy by up to 0.06 J/m², so it isn't given as a value. The slab's free planes may have distorted too, so its other values are less sure.", "The remaining notes are on the crystal's structure and ground state.", "The magnetic order is undecided, since the lowest states are too close to rank with confidence.", "Without a U, the gap in r²SCAN of a compound with moments on an open d shell can be several times too narrow."]}, "run_times": {"this_property": ["The learned potential PET-OMat, first guess at the structure, which DFT may not use (15 atoms): 12 s on 4 vCPUs (AMD EPYC).", "The learned potential PET-OMat, screening and relaxations of candidate slabs, 5 runs: from 73 s (at most 96 atoms, 1 face) to 6.9 min (at most 96 atoms, 13 faces) on 16 vCPUs (AMD EPYC), summing to 16 min.", "r²SCAN relaxation in a fixed cell, 10 runs (spin-polarised, cell with vacuum): from 78 s (60 atoms, 12 k-points, 6 steps) to 27 min (90 atoms, 27 k-points, 17 steps) on 16 vCPUs, summing to 66 min.", "r²SCAN single point, 15 runs (spin-polarised): from 17 s (15 atoms, 154 k-points) to 23 min (90 atoms, 56 k-points, cell with vacuum) on 16 vCPUs, summing to 76 min.", "r²SCAN single point (15 atoms, 154 k-points, spin-polarised): 70 s on 4 vCPUs (Intel Xeon).", "r²SCAN single point with band energies, 2 runs (90 atoms, spin-polarised, cell with vacuum): 4.2 min (14 k-points, bands at 24 k-points) and 13 min (42 k-points, bands at 15 k-points) on 16 vCPUs (AMD EPYC).", "r²SCAN single point with band energies, 2 runs (15 atoms, bands at 1 k-point, spin-polarised): 17 s (49 k-points) and 21 s (100 k-points) on 4 vCPUs (Intel Xeon).", "HSE06 single point with band energies (15 atoms, 49 k-points, bands at 2 k-points, spin-polarised): 33 s on 16 vCPUs (AMD EPYC).", "HSE06 single point, 2 runs (60 atoms, spin-polarised, cell with vacuum): 5.5 min (4 k-points) and 8.3 min (10 k-points) on 16 vCPUs.", "Together these used 51 vCPU-hours.", "These runs were for 4 cuts of its faces together."]}}